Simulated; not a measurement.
{"formula": "Mn4InC2As", "space_group": "P-6m2", "property": "magnetic ground state among collinear orders", "method": {"name": "r²SCAN", "program": "dft", "known_error": "On metals of V to Ni other than oxides and halides in our tests, it told rightly whether a magnet has a net moment or is an antiferromagnet in 82 of 96, made strong magnets' net moments 14% too large on average, and gave moments to 13 of 22 that have no magnetic order. Its competing phases and elements may have used any of our builds. Put on one zero, their energies agreed within 0.13 meV per atom in nine of ten, but about one magnetic run in fifty ended in another state."}, "notes": ["The moments are spins alone, and a site's is that within a sphere whose radius is about 0.4 of its atom's shortest bond.", "A label such as Mn1 counts that element's sites, in the structure's order.", "Plain r²SCAN's moments in the antiferromagnetic metals that we tested were about right where the measured ones are large, but 1 to 2 μB too high where those are about 2 μB or less. Plain r²SCAN also gives moments, small or large, to many metals that have no magnetic order."], "caution": "Some of these results are doubtful; see the notes after them.", "structure": {"cell": {"a": 3.041, "c": 12.104}, "sites": [["Mn", "2g", 0, 0, 0.354], ["Mn", "2h", "1/3", "2/3", 0.1879], ["In", "1a", 0, 0, 0], ["C", "2i", "2/3", "1/3", 0.2619], ["As", "1d", "1/3", "2/3", 0.5]], "relaxed_in": "r²SCAN", "starting_structure": "a calculated one from the Open Quantum Materials Database"}, "values": {"magnetic_order": "antiferromagnetic", "kind_of_order_is_decided_in_this_method": true, "net_moment_μB_per_formula_unit": 0.0, "site_moments_μB": {"Mn1": [2.4, -2.4], "Mn2": [2.08, -2.08], "C": [0.03, -0.03]}, "list_of_orders": [{"order": "the ground state's order (spins opposed in all of the Mn1–Mn2 pairs at 2.66 Å, all of the Mn1–Mn1 pairs at 3.68 Å and all of the Mn2–Mn2 pairs at 4.55 Å)", "energy_meV_per_magnetic_atom": -32}, {"order": "spins opposed in all of the Mn1–Mn2 pairs at 2.66 Å, none of the Mn1–Mn1 pairs at 3.68 Å and all of the Mn2–Mn2 pairs at 4.55 Å", "energy_meV_per_magnetic_atom": -21}, {"order": "spins opposed in none of the Mn1–Mn2 pairs at 2.66 Å, none of the Mn1–Mn1 pairs at 3.68 Å and all of the Mn2–Mn2 pairs at 4.55 Å", "energy_meV_per_magnetic_atom": -10.4}, {"order": "parallel spins", "energy_meV_per_magnetic_atom": 0}]}, "ground_state": {"method": "r²SCAN", "program": "dft", "energy_above_hull_meV_per_atom": 126}, "notes_on_the_results": {"notes": ["By their coarse meshes of k-points, the list's energies can be several meV off.", "Spins are opposed in all of the Mn1–Mn2 pairs at 2.67 Å and in none of the Mn1–Mn1 pairs at 3.04 Å. The spins form alternating (001) layers, 2.0 to 4.5 Å apart.", "This is the lowest state found from 24 collinear starts. The list's distances and energies, per Mn, are from rougher runs with fewer k-points, on the structure relaxed from parallel spins. With the two compared states relaxed and with the full k-points, this state lies 52 meV per Mn below parallel spins. The list leaves out further states, from −10.3 up."]}}